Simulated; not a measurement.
{"formula": "Ba4Y3F17", "space_group": "P1", "property": "Bader charges", "method": {"name": "r²SCAN, with Bader's analysis of the density", "program": "our DFT code", "known_error": "In our tests on over 100 crystals, our DFT code's and VASP's mean charges of an element differed by 0.01 e in the median, and by about 0.3 e at most, in perchlorates, where our DFT code's match a calculation with all the electrons."}, "notes": ["A Bader charge is not an oxidation state: in a salt it's usually smaller, and in an alloy it also counts how the atoms share the space.", "Our own script averages the atoms' charges, and gives any maximum of the density on a bond between two like atoms of a non-metal or metalloid to those atoms.", "The remaining notes are on the crystal's structure and ground state.", "The gap of a halide in r²SCAN is typically 25 to 35% too narrow, by our tests."], "values": {"mean_charges_e": {"Ba": 1.73, "Y": 2.42, "F": -0.83}, "mean_basin_volumes_Å3": {"Ba": 22.6, "Y": 11.7, "F": 13.7}}, "structure": {"cell": {"a": 9.262, "b": 9.298, "c": 9.364, "alpha": 72.77, "beta": 72.89, "gamma": 73.03}, "sites": [["Ba", "1a", 0, 0, 0], ["Ba", "1a", 0.0436, 0.6224, 0.789], ["Ba", "1a", 0.1986, 0.946, 0.3699], ["Ba", "1a", 0.2551, 0.5731, 0.1712], ["Ba", "1a", 0.3695, 0.2018, 0.939], ["Ba", "1a", 0.4236, 0.8373, 0.7432], ["Ba", "1a", 0.5767, 0.1554, 0.326], ["Ba", "1a", 0.6225, 0.779, 0.1058], ["Y", "1a", 0.1273, 0.2757, 0.5906], ["Y", "1a", 0.4718, 0.4955, 0.5247], ["Y", "1a", 0.705, 0.4159, 0.8915], ["Y", "1a", 0.7896, 0.0673, 0.6622], ["Y", "1a", 0.8437, 0.7265, 0.4475], ["Y", "1a", 0.9232, 0.3529, 0.2218], ["F", "1a", 0.039, 0.0512, 0.6573], ["F", "1a", 0.0485, 0.8048, 0.2736], ["F", "1a", 0.0491, 0.5386, 0.5106], ["F", "1a", 0.0967, 0.1518, 0.1366], ["F", "1a", 0.1168, 0.2898, 0.3486], ["F", "1a", 0.1276, 0.4352, 0.0421], ["F", "1a", 0.1735, 0.7457, 0.9197], ["F", "1a", 0.2275, 0.1089, 0.7898], ["F", "1a", 0.2672, 0.3992, 0.6938], ["F", "1a", 0.2998, 0.7039, 0.603], ["F", "1a", 0.3184, 0.8872, 0.0508], ["F", "1a", 0.3258, 0.0735, 0.5096], ["F", "1a", 0.3481, 0.3783, 0.4202], ["F", "1a", 0.3964, 0.6702, 0.3207], ["F", "1a", 0.451, 0.0286, 0.1944], ["F", "1a", 0.4951, 0.3423, 0.0712], ["F", "1a", 0.5226, 0.4668, 0.7549], ["F", "1a", 0.5317, 0.6217, 0.9676], ["F", "1a", 0.574, 0.2377, 0.6006], ["F", "1a", 0.5813, 0.9778, 0.8302], ["F", "1a", 0.6162, 0.6732, 0.4708], ["F", "1a", 0.6628, 0.4302, 0.322], ["F", "1a", 0.6738, 0.9295, 0.5449], ["F", "1a", 0.723, 0.1769, 0.8693], ["F", "1a", 0.7639, 0.8993, 0.2404], ["F", "1a", 0.7685, 0.621, 0.7062], ["F", "1a", 0.8013, 0.2491, 0.1015], ["F", "1a", 0.8202, 0.5263, 0.0184], ["F", "1a", 0.862, 0.3116, 0.5866], ["F", "1a", 0.8573, 0.8729, 0.8736], ["F", "1a", 0.8661, 0.138, 0.3981], ["F", "1a", 0.9058, 0.5812, 0.2691], ["F", "1a", 0.9493, 0.8458, 0.5659], ["F", "1a", 0.9679, 0.3373, 0.8117]], "relaxed_in": "r²SCAN", "starting_structure": "a calculated one from the Materials Project"}, "ground_state": {"method": "r²SCAN", "program": "our DFT code", "energy_above_hull_meV_per_atom": 0, "magnetic_order": "none"}, "run_times": {"this_property": ["Our DFT code, r²SCAN single point with Bader charges (48 atoms, 4×4×4 k-mesh): 2.1 min on 16 vCPUs (Intel Xeon)."]}}